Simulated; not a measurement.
{"formula": "AgF", "space_group": "Fm-3m", "property": "the optical frequencies, with the atoms that move in each", "method": {"name": "lattice dynamics at Γ, starting from the crystal as relaxed in LAK", "program": "VASP 6.6.1", "run_in": "LAK", "as_run": ["VASP calculated the vibrations at Γ from displacements in LAK, for the relaxed crystal."], "in_general": "The harmonic frequencies at the zone centre of the primitive cell are calculated in the ground state's own method and magnetic order, for a metal or an insulator. They leave out the longitudinal shift, anharmonicity and the rest of the zone, so they can't show that a crystal is stable. Against 15 or more crystals' measurements, r²SCAN's and HSE06's highest frequency was typically 2 or 3% off, more if soft. Our DFT code gives the force constants, or VASP the forces on displaced atoms, from which our own scripts take them. The scripts impose the crystal's symmetry and the acoustic sum rule, and find the modes."}, "notes": ["VASP calculated the vibrations at Γ from displacements in LAK, for the relaxed crystal."], "structure": {"cell": {"a": 4.995}, "sites": [["Ag", "4a", 0, 0, 0], ["F", "4b", 0.5, 0.5, 0.5]], "relaxed_in": "LAK", "starting_structure": "a measured one from the Crystallography Open Database"}, "values": {"lowest_optical_vibration_at_Γ_in_cm⁻¹": 184, "highest_vibration_at_Γ_without_the_longitudinal_shift_in_cm⁻¹": 184}, "notes_on_the_results": {"notes": ["Optical vibrations at Γ in cm⁻¹: 184 (×3). Its kinetic energy is 85% F and 15% Ag. In a polar crystal these are the transverse frequencies.", "Each element's frequency in cm⁻¹, if one of its atoms moved in every primitive cell, all in step, with the other atoms held, as a root mean square over sites and directions: Ag 71 and F 170. That leaves out the forces between an atom and its own copies, the nearest 3.5 Å away, so an atom that moved alone could be far faster. The root mean square of all the frequencies at Γ, with the three acoustic ones as zero, is 130 cm⁻¹."]}, "run_times": {"this_calculation": ["VASP, LAK forces in one displaced cell for Γ phonons, 4 runs (2 atoms, 8×8×8 k-mesh): 20 to 27 s each on 16 vCPUs, summing to 92 s."]}}